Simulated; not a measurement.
{"material": "amorphous In₆₅Ga₂₀Al₁₅ oxide", "family": "amorphous oxide semiconductors", "design": {"base": "In", "second": "Al", "second_percent": 15, "third": "Ga", "third_percent": 20, "fourth": null, "fourth_percent": 0}, "nominal_atomic_percent": {"Al": 6.0, "Ga": 8.0, "In": 26.0, "O": 60.0}, "method": "One cell of this glass, which learned potentials quenched from the melt and DFT then relaxed. One cell's values scatter about the glass's. Springs kept the hot anions from pairing. So fast a quench leaves more disorder than a real glass has, and the composition may really crystallise or unmix. VASP then calculated the cells in r²SCAN+rVV10 at one k-point, without spin. A cell counts as relaxed if no force is over 0.15 eV/Å. A learned potential proposes how the ions follow a strain or a field, and directions in which it slides are pinned. That can leave one cell's modulus a fifth too high. The moduli are Voigt's averages, an upper bound. Neighbours are counted within 1.32 times the cation's usual distance to its three nearest anions, and their means are over the cations. The mean bond length averages each kind of bond's median. The formation energy is from the elements' crystals and molecules, whose runs had their own cutoff and k-meshes, with no correction. The electrons' responses are plain r²SCAN's. The spectrum is of independent electrons on a finer mesh, with the empty bands raised by HSE06's shift. Tauc's line is fitted where α is 30,000 to 200,000 per cm, and no gap is given where it ends well below the cells' lowest transitions. The index is at 633 nm, from ε∞ in a finite field, with that spectrum's dispersion.", "check_against_measurements": {"summary": "Against measurements on dense films and bulk glasses of oxides and oxynitrides, this method's mean error, and its root-mean-square error in a change, were: density 1% low and 5% (45 cases); Young's modulus 18% low and 21% (29 cases); index 1% high and 3% (34 cases); dielectric constant κ 3% low and 37% (76 cases); Tauc gap 13% low and 23% (31 cases, and 1 with no value). Over amorphous materials of all sorts, they were 1% high and 2% for 50 bond lengths, and 1% high and 13% for 53 coordination numbers. No formation energy or thermal conductivity was compared.", "properties": {"density": {"bar": "met", "least_change_taken_as_resolved": "12%"}, "Young's modulus": {"bar": "missed, with an error in a change of 21% (23% among films), against a bar of 11% and 64% for predicting no change", "least_change_taken_as_resolved": "26%"}, "refractive index": {"bar": "missed, with an error in a change of 4.1% among films, against a bar of 3.5% and 19% for predicting no change", "least_change_taken_as_resolved": "7%"}, "dielectric constant κ": {"bar": "missed, with an error in a change of 37% (45% among films), against a bar of 15% and 90% for predicting no change", "least_change_taken_as_resolved": "57%"}, "mean bond length": {"bar": "missed, with an error in a change of 2.7% among films, against a bar of 2% and 22% for predicting no change", "least_change_taken_as_resolved": "4%"}, "mean coordination number": {"bar": "missed, with an error in a change of 13% (15% among films), against a bar of 10% and 69% for predicting no change", "least_change_taken_as_resolved": "17%"}}}, "atoms_in_the_cell": {"Al": 6, "Ga": 8, "In": 26, "O": 60}, "density_g_per_cm3": 5.883, "youngs_modulus_gpa": 99.737, "mean_coordination": 5.075, "mean_bond_length_angstrom": 2.052, "formation_energy_ev_per_atom": -1.986, "bulk_modulus_gpa": 84.336, "shear_modulus_gpa": 38.275, "failures": [], "structure_from_the_learned_potential": {"cubic_cell_side_angstrom": 10.991, "positions_angstrom": {"Al": [[6.096, 4.019, 10.983], [1.768, 1.443, 0.814], [2.905, 4.616, 0.177], [0.253, 3.422, 10.113], [2.077, 1.163, 4.432], [3.655, 7.559, 9.82]], "Ga": [[7.12, 0.703, 5.355], [2.653, 9.761, 1.265], [7.656, 4.754, 5.748], [4.991, 0.227, 2.113], [4.829, 3.148, 5.348], [6.219, 9.594, 0.004], [8.509, 4.945, 0.469], [0.118, 9.896, 2.611]], "In": [[3.951, 0.254, 6.681], [9.963, 1.445, 4.536], [3.371, 8.596, 4.131], [6.608, 7.133, 9.164], [0.426, 3.665, 2.533], [0.457, 5.987, 5.836], [1.002, 6.583, 9.675], [3.775, 3.238, 2.416], [9.678, 1.216, 7.958], [5.38, 6.164, 4.255], [4.887, 6.806, 1.405], [1.026, 9.95, 6.095], [1.551, 6.653, 2.143], [9.021, 6.22, 3.627], [3.95, 1.376, 9.976], [1.41, 10.066, 9.291], [6.982, 10.44, 8.391], [7.076, 8.28, 6.116], [9.906, 8.302, 7.728], [6.339, 2.662, 8.007], [9.237, 5.033, 8.248], [7.407, 2.744, 3.04], [9.528, 8.088, 0.349], [3.781, 5.966, 7.205], [7.597, 9.431, 3.173], [1.805, 2.916, 7.267]], "O": [[2.5, 7.328, 8.473], [1.65, 4.495, 9.882], [5.472, 10.826, 9.856], [3.008, 6.439, 0.136], [0.208, 5.73, 3.6], [2.587, 10.0, 7.537], [5.93, 8.689, 7.854], [8.752, 6.383, 1.529], [9.786, 4.458, 10.224], [0.334, 2.592, 0.669], [1.051, 10.811, 1.313], [6.559, 10.376, 1.597], [6.561, 2.518, 5.049], [9.498, 9.297, 2.05], [4.733, 6.264, 9.007], [10.976, 2.82, 8.432], [1.786, 0.967, 10.037], [7.437, 3.553, 1.102], [10.808, 8.558, 9.619], [5.489, 2.862, 9.863], [4.414, 4.337, 4.029], [8.36, 6.906, 8.119], [3.601, 1.808, 5.155], [9.424, 5.397, 5.677], [0.919, 1.847, 5.636], [2.102, 4.815, 6.445], [10.926, 6.129, 7.939], [3.541, 0.465, 0.936], [1.955, 2.01, 2.852], [2.689, 8.987, 10.589], [2.113, 4.637, 1.846], [3.434, 1.863, 7.975], [4.743, 4.702, 0.914], [10.925, 10.575, 7.781], [8.432, 9.611, 7.095], [3.069, 2.815, 0.408], [5.944, 0.772, 6.973], [0.21, 6.792, 0.581], [4.097, 9.627, 2.504], [6.517, 6.217, 6.02], [6.376, 10.005, 4.886], [0.3, 10.876, 4.16], [7.091, 5.332, 10.283], [8.098, 0.713, 3.631], [5.4, 1.928, 2.551], [8.762, 1.271, 6.14], [8.445, 8.029, 4.47], [1.564, 8.692, 2.708], [9.653, 3.073, 3.324], [2.739, 10.477, 4.913], [5.188, 8.058, 10.778], [4.974, 4.017, 6.937], [6.242, 7.438, 2.823], [4.069, 7.307, 5.577], [7.894, 1.28, 8.921], [7.751, 8.757, 10.324], [7.394, 4.798, 3.883], [3.506, 6.829, 2.962], [0.208, 8.081, 6.01], [7.913, 3.813, 7.319]]}}, "structure_relaxed_by_dft": {"cubic_cell_side_angstrom": 10.96, "positions_angstrom": {"Al": [[6.088, 4.02, 10.953], [1.746, 1.446, 0.821], [2.91, 4.61, 0.172], [0.261, 3.422, 10.063], [2.067, 1.159, 4.408], [3.643, 7.544, 9.792]], "Ga": [[7.115, 0.7, 5.355], [2.633, 9.725, 1.264], [7.608, 4.61, 5.695], [4.979, 0.22, 2.129], [4.807, 3.145, 5.35], [6.2, 9.579, 0.016], [8.513, 4.933, 0.456], [0.101, 9.874, 2.606]], "In": [[3.969, 0.21, 6.644], [9.946, 1.469, 4.544], [3.392, 8.572, 4.13], [6.582, 7.113, 9.141], [0.413, 3.671, 2.515], [0.448, 5.958, 5.812], [0.989, 6.573, 9.642], [3.764, 3.23, 2.416], [9.646, 1.22, 7.969], [5.39, 6.138, 4.242], [4.876, 6.799, 1.406], [1.023, 9.923, 6.061], [1.552, 6.64, 2.145], [8.984, 6.195, 3.628], [3.929, 1.368, 9.955], [1.398, 10.049, 9.259], [6.97, 10.392, 8.385], [7.042, 8.217, 6.116], [9.876, 8.301, 7.687], [6.296, 2.638, 8.009], [9.202, 5.034, 8.166], [7.399, 2.726, 3.006], [9.497, 8.07, 0.341], [3.772, 5.953, 7.189], [7.56, 9.38, 3.181], [1.834, 2.909, 7.256]], "O": [[2.496, 7.305, 8.438], [1.671, 4.48, 9.831], [5.434, 10.798, 9.83], [2.996, 6.434, 0.146], [0.196, 5.716, 3.588], [2.576, 9.968, 7.506], [5.878, 8.663, 7.83], [8.714, 6.379, 1.526], [9.79, 4.492, 10.162], [0.322, 2.607, 0.659], [1.018, 10.781, 1.288], [6.56, 10.362, 1.607], [6.589, 2.587, 5.076], [9.447, 9.258, 2.055], [4.715, 6.23, 9.001], [10.954, 2.818, 8.39], [1.77, 0.982, 10.003], [7.436, 3.527, 1.074], [10.764, 8.548, 9.592], [5.46, 2.852, 9.858], [4.392, 4.333, 4.024], [8.325, 6.911, 8.077], [3.606, 1.786, 5.123], [9.395, 5.284, 5.674], [0.929, 1.862, 5.619], [2.098, 4.804, 6.419], [10.892, 6.139, 7.9], [3.514, 0.473, 0.965], [1.932, 2.004, 2.829], [2.684, 8.969, 10.544], [2.106, 4.631, 1.837], [3.447, 1.822, 7.94], [4.737, 4.697, 0.92], [10.886, 10.54, 7.744], [8.389, 9.596, 7.05], [3.061, 2.81, 0.411], [5.948, 0.764, 6.954], [0.21, 6.785, 0.586], [4.107, 9.559, 2.476], [6.519, 6.137, 6.006], [6.325, 9.971, 4.873], [0.307, 10.867, 4.151], [7.082, 5.325, 10.245], [8.077, 0.718, 3.635], [5.396, 1.925, 2.582], [8.75, 1.283, 6.146], [8.428, 7.995, 4.49], [1.56, 8.674, 2.714], [9.614, 3.071, 3.301], [2.739, 10.445, 4.87], [5.177, 8.039, 10.746], [4.91, 4.003, 6.955], [6.233, 7.452, 2.823], [4.1, 7.305, 5.581], [7.867, 1.257, 8.941], [7.738, 8.77, 10.266], [7.36, 4.788, 3.81], [3.505, 6.801, 2.972], [0.211, 8.054, 5.961], [7.87, 3.768, 7.337]]}}, "run_times": ["melt and quench on the learned potential PET-MAD-S 1.6 (with VASP's single points, to correct its pressure), 6 runs (100 atoms): 4,665 to 8,229 s each on 16 vCPUs (AMD EPYC, Intel Xeon).", "r²SCAN+rVV10 relaxation in VASP, 6 runs (100 atoms): 799 to 9,208 s each on 16 vCPUs (AMD EPYC).", "r²SCAN response to a field in VASP, 3 runs (100 atoms): 1,102 to 3,597 s each on 16 vCPUs (AMD EPYC, Intel Xeon).", "r²SCAN+rVV10 force constants in VASP, 3 runs (100 atoms): 1,450 to 2,120 s each on 16 vCPUs (AMD EPYC, Intel Xeon).", "r²SCAN+rVV10 elastic constants in VASP, 5 runs (100 atoms): 2,687 to 4,080 s each on 16 vCPUs (AMD EPYC).", "HSE06 levels in VASP, 3 runs (100 atoms): 338 to 432 s each on 16 vCPUs (AMD EPYC).", "r²SCAN optical spectrum in VASP, 3 runs (100 atoms): 1,525 to 2,906 s each on 16 vCPUs (AMD EPYC, Intel Xeon)."]}